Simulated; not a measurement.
{"formula": "CaAgAl4", "space_group": "Cmcm", "property": "Bader charges", "method": {"name": "r²SCAN, with Bader's analysis of the density", "program": "our DFT code", "known_error": "In our tests on over 100 crystals, our DFT code's and VASP's mean charges of an element differed by 0.01 e in the median, and by about 0.3 e at most, in perchlorates, where our DFT code's match a calculation with all the electrons."}, "notes": ["Sites are numbered by element in the order of the structure's list, and are given only where an element's atoms differ by 0.05 e or more.", "A Bader charge is not an oxidation state: in a salt it's usually smaller, and in an alloy it also counts how the atoms share the space.", "Our own script averages the atoms' charges, and gives any maximum of the density on a bond between two like atoms of a non-metal or metalloid to those atoms.", "Electrons between the atoms, as in an electride, count as an atom's unless the density has a maximum there."], "values": {"mean_charges_e": {"Ca": 1.31, "Ag": -2.5, "Al": 0.3}, "charges_of_unlike_sites_e": {"Al1": -0.21, "Al2": 0.12, "Al3": 0.65}, "mean_basin_volumes_Å3": {"Ca": 13.8, "Ag": 30.2, "Al": 18.0}}, "structure": {"cell": {"a": 4.244, "b": 15.76, "c": 6.946}, "sites": [["Ca", "4c", 0, 0.3789, 0.25], ["Ag", "4c", 0, 0.7302, 0.25], ["Al", "4a", 0, 0, 0], ["Al", "4c", 0, 0.5677, 0.25], ["Al", "8f", 0, 0.1742, 0.0566]], "relaxed_in": "r²SCAN", "starting_structure": "a calculated one from the Alexandria database"}, "ground_state": {"method": "r²SCAN", "program": "our DFT code", "energy_above_hull_meV_per_atom": 68, "magnetic_order": "none"}, "run_times": {"this_property": ["Our DFT code, r²SCAN single point with Bader charges (12 atoms, 384 k-points): 13 s on 16 vCPUs (AMD EPYC)."]}}